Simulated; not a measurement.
{"formula": "Ag2NiSnF8", "space_group": "P2/m", "property": "orbital make-up of the electronic states", "method": {"name": "r²SCAN+U (U = 2.4 eV on Ni), with Löwdin's projections of the states", "program": "our DFT code", "known_error": "In our tests on eleven compounds of Cr to Ni, VASP's U, which acts on other orbitals than our DFT code's, gave the d states 1 to 9 points more of the valence edge, in one made the lowest empty state another band's, and moved the d states' centre up by up to 0.4 eV and the anion's p down by up to 0.6 in the five where those were compared, while another choice of orbitals often changes a share by 10 to 60% of itself."}, "notes": ["Our DFT code projects the states on free atoms' orbitals, made orthogonal by Löwdin's method, and our own script averages over energy, so counts and shares are approximate.", "A shell's centre is the mean energy of the middle 80% of its filled states, over all its element's atoms, and its marks are the means around their 10% and 90% points. Its count includes its share of the bonds, so a formally empty shell has one too.", "What a shell has below the lowest energy that is counted, as in the 2s bands of N, O and F, is left out, so its count can be short.", "Energies are from the valence-band top, and states are counted down to −12 eV, or −17 for Sn 5s. A shell may have gaps between its marks, so its centre is a mean and needn't be a level. Weight in a distant band can pull a mark far out, and the centre too.", "The U lowers the filled states of the shell that it acts on and raises the empty ones, so these figures depend on its size.", "The shares of the highest filled and the lowest empty state are means over any states that are degenerate with them. Those within 0.3 eV can differ, since a flatter band nearby can outweigh that state.", "These states are calculated without spin–orbit coupling, which would split Sn 5p.", "The remaining notes are on the crystal's structure and ground state.", "In our tests on five chlorides and bromides, the gap in r²SCAN with a U was up to 1.5 eV too narrow. We have tested no fluoride, whose gap may be several eV too narrow.", "r²SCAN+U can choose the wrong magnetic order, or give one to a crystal that really has none."], "caution": "Some of these results are doubtful; see the notes after them.", "structure": {"cell": {"a": 5.054, "b": 6.361, "c": 5.578, "beta": 91.76}, "sites": [["Ag", "2i", 0, 0.23, 0], ["Ni", "1g", 0.5, 0, 0.5], ["Sn", "1h", 0.5, 0.5, 0.5], ["F", "2m", 0.2725, 0, 0.223], ["F", "2n", 0.264, 0.5, 0.2143], ["F", "4o", 0.2947, 0.263, 0.6372]], "relaxed_in": "r²SCAN+U (U = 2.4 eV on Ni)", "starting_structure": "a calculated one from the Alexandria database"}, "values": {"filled_shells": {"Ag 4d": {"electrons_per_atom": 9.9, "centre_eV": -0.87, "lower_mark_eV": -2.6, "upper_mark_eV": -0.2}, "Ni 3d": {"electrons_per_atom": 8.1, "centre_eV": -3.2, "lower_mark_eV": -6.0, "upper_mark_eV": -1.6}, "Sn 5s": {"electrons_per_atom": 0.5, "centre_eV": -8.55, "lower_mark_eV": -8.6, "upper_mark_eV": -6.8}, "Sn 5p": {"electrons_per_atom": 0.7, "centre_eV": -6.25, "lower_mark_eV": -6.7, "upper_mark_eV": -4.1}, "F 2p": {"electrons_per_atom": 5.7, "centre_eV": -4.52, "lower_mark_eV": -6.4, "upper_mark_eV": -2.4}}, "shares_within_0.3_eV_of_the_valence_band_top_percent": {"Ag 4d": 77, "F 2p": 19, "Ni 3d": 2, "the rest": 2}, "shares_within_0.3_eV_of_the_conduction_band_bottom_percent": {"Sn 5s": 22, "F 2p": 9, "Ag 4d": 2, "Sn 5p": 1, "the rest": 66}, "shares_of_the_highest_filled_state_percent": {"Ag 4d": 70, "F 2p": 24, "Ni 3d": 4, "the rest": 2}, "shares_of_the_lowest_empty_state_percent": {"Sn 5s": 21, "F 2p": 7, "Ag 4d": 2, "the rest": 69}}, "ground_state": {"method": "r²SCAN+U", "program": "our DFT code", "energy_above_hull_meV_per_atom": 80, "magnetic_order": "antiferromagnetic"}, "notes_on_the_results": {"notes": ["The rest of the states lies in shells that aren't named, such as most elements' outer s, or in no orbital, as between the atoms. At the conduction-band bottom it is so large that the named shells are a poor description. Most metals' empty p shells aren't projected on, so their neighbours' counts and shares take in part of that weight."]}, "run_times": {"this_property": ["Our DFT code, r²SCAN+U single point with density of states (24 atoms, 45 k-points, 539-point k-mesh for the density of states, spin-polarised): 68 s on 16 vCPUs (AMD EPYC)."]}}